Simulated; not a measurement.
{"fragment": "SiH3N(CH3)2", "formula": "SiC2H9N", "covered_by": "tmm*, 2 in the cell, or 2.1 a nm²", "abbreviations": {"tmm": "trimethylenemethane, C4H6"}, "face": "CsCl-type RuSi(110)", "about": "Part of a network of reactions for the thermal atomic layer deposition of RuSi on itself. The slab was cut from the crystal at rev-vdW-DF2's lattice (a = 2.931 Å), and is 6.3 Å thick, with its lowest 50% of atoms held and Ru and Si outermost. In rev-vdW-DF2 it had the lowest surface energy of 8 endings of 5 low-index faces that aren't polar, each in its smallest cell, at chemical potentials midway between those of the film's equilibria with its two neighbouring solids. In rev-vdW-DF2's tests of this slab with Cl, CO and an adatom, a finer k-mesh than the energies' moved an energy of adsorption by up to 0.03 eV (1.5%), a wider cell (where the site was the same) by 0.02 eV (1.1%), and more held layers by 0.04 eV (2.2%), where the percentages are of those energies' mean size. The film is taken to be this form of the crystal, though it may grow in another, or be amorphous.", "method": "Plane-wave PAW DFT in our DFT code. rev-vdW-DF2 made the structures and vibrations, from starts that learned potentials proposed, and r²SCAN+rVV10, optB88-vdW and RPBE are single points on those structures. optB88-vdW is close kin to rev-vdW-DF2, so their agreement shows little. RPBE has no dispersion, so it binds large fragments too weakly, to the slab and to each other. A star marks what is adsorbed. Energies are electronic, with no zero-point energy unless they say so. PET-MAD ran with D3 dispersion. The slab is Ru32Si32, with its lowest 32 atoms held, in a cell of 0.97 nm² by 25 Å, with a dipole correction. Its k-mesh is 2×2 shifted for structures and 3×3 for energies, which are extrapolated from a Gaussian smearing of 0.2 eV. Each energy had a search for lower electronic states. rev-vdW-DF2's also tested for a magnet, and the other methods have spin only where it found one. In a bond or a structure the slab's atoms are marked (s) and the layer's (l), and z is from the slab's highest atom under the layer alone. Atoms count as bonded within 1.22 times the sum of their covalent radii plus 0.1 Å, and hollows of different stacking aren't told apart. Wavenumbers are with the slab held still, so by the reduced mass the stretch of a bond to one of its atoms is too low, by up to about half where that atom is much the lighter. The layer is held still too, so the stretch of a heavy atom's bond to one of its light atoms can be several times too low. The layer's copies are spectators, and whatever the equation names is added to them. Every structure has that same count, which stay whole on the slab but are arranged anew, and its energy is taken against the layer alone, as its own search arranged it, which needn't be the lowest way. What is added can squeeze the spectators into the rest of a small cell, which can cost more than on a wide face at this coverage. Only a metal atom that is added, bare or in a complex, may bond to spectators, and not if one of its ligands is their like. Any other bond to one counts as another species, and so as another step. Whether such a layer would form, or last at a process's temperature, isn't tested here.", "the_layer_alone_in_rev-vdW-DF2": {"copies_by_their_bonds": {"C to 1 Ru (×2); C to 1 Si": 2}}, "known_errors": ["Against 9 binding energies of H, O and small molecules on Ru, Rh and Ir, derived from measurements, the mean absolute error was 0.33 eV (29% of the mean size) in rev-vdW-DF2, 0.49 (43%) in r²SCAN+rVV10, 0.33 (29%) in optB88-vdW and 0.29 (25%) in RPBE. In rev-vdW-DF2, all of them were too strong. RPBE's error is mostly that of NH₃ and two alkanes, which it binds too weakly or not at all. In rev-vdW-DF2, 7 differences between them of over 0.2 eV (0.61 on average) were 25% off, and 100% had the right sign. So rev-vdW-DF2 missed our pass mark (0.2 eV and 25%, with differences under 50% off and 85% right in sign). Trends between faces are barely tested. No measured case had a halogen, a precursor or a large ligand, or was on Mo or a compound.", "That check is of clean faces. Among spectators only two values were checked, water's binding among O on Ru and CO's barrier to burning among O on Rh (with 0.44 of a layer, against the measured 0.5), and the mean absolute error was 0.18 eV (20% of the mean size) in rev-vdW-DF2, 0.33 (37%) in r²SCAN+rVV10, 0.18 (21%) in optB88-vdW and 0.27 (30%) in RPBE. These are too few for a pass.", "A lower arrangement may exist. A fragment that is no step's reactant has seldom had such a start.", "Of 161 random states and tops on covered faces, a search twice as long from another seed found one lower by over 0.1 eV for 29 (18%), by 1.12 eV at most, and only a higher one for 25. It found one for 1 of the 2 that had none.", "In 14 random cases with no spin in the narrower cells, VASP's r²SCAN+rVV10 gave the saddles' heights over their two ends within 0.008 eV of this program's on average (1.0% of their mean size), and 0.04 eV at worst."], "search": "The learned potential PET-MAD relaxed 56 starts, and then 32 changes to the lowest. The starts brought the free molecule down onto the layer or into a hole in it, or took its poses from the clean face, so a lower form may lie behind a barrier. Some were set aside, as it broke up (9 starts). Another learned potential relaxed the lowest again. DFT relaxed 6 of the proposed structures.", "reaction": "SiH3N(CH3)2(g) → SiH3N(CH3)2*", "its_energy_eV": {"covered": {"rev-vdW-DF2": -1.85, "r²SCAN+rVV10": -2.05, "optB88-vdW": -1.74, "RPBE": -0.64, "range": "1.41 eV, 90% of their mean size (0.31 eV without RPBE)", "signs": "agree"}, "clean": {"rev-vdW-DF2": -2.11, "r²SCAN+rVV10": -2.32, "optB88-vdW": -1.94, "RPBE": -0.89}}, "rise_from_the_clean_face_eV": {"rev-vdW-DF2": 0.26, "r²SCAN+rVV10": 0.27, "optB88-vdW": 0.2, "RPBE": 0.25, "range": "0.07 eV, 29% of their mean size (0.07 eV without RPBE)", "signs": "agree"}, "entrance": "PET-MAD pressed the molecule through the layer onto the slab and lifted it off in several ways, and DFT relaxed only the highest point of the lowest one or two, with the height of its centre held and springs that keep its bonds from stretching far, which can raise it. A point whose layer then moved by over 0.8 Å is passed over, so the easiest way in may be lower. It lay 3.1 Å from the slab, and at -0.40 eV against the free molecule in rev-vdW-DF2. So no clear barrier over the gas was seen, but the potential may hide one further in. The layer moved by up to 0.6 Å in that relaxation, so a point further in may lie higher.", "in_rev-vdW-DF2": {"bonded": "Si to 2 Ru and 1 Si; H to 1 Ru (×2)", "bonded_on_the_clean_face": "N to 1 Si; Si to 2 Ru and 1 Si; H to 1 Ru (×2)", "bonds_to_the_slab_Å": {"Si10–Ru(s)": [2.41, 2.41], "Si10–Si(s)": [2.89], "H12–Ru(s)": [1.68], "H13–Ru(s)": [1.68]}, "own_bonds_Å": {"C1–N5": 1.46, "N5–C6": 1.46, "N5–Si10": 1.77, "Si10–H11": 1.51, "Si10–H12": 1.84, "Si10–H13": 1.84}, "bader_charge_e": 0.04, "bader_charges_e": {"C1": 0.32, "N5": -1.38, "C6": 0.32, "Si10": 2.09}, "work_function_eV": {"the_layer_alone": 4.26, "with_it": 3.85}, "wavenumbers_cm-1": "63 96 117 161 183 184 247 279 330 354 388 392 425 645 657 772 786 845 937 1041 1077 1126 1127 1227 1386 1412 1425 1436 1443 1460 1761 1772 2051 2837 2842 2931 2936 2986 2988", "to_the_nearest_spectators_Å": ["H11–H(l) 2.15", "C1–H(l) 2.54"], "structure_Å": "C1 0.00 0.00 3.77; H2 0.55 0.72 3.14; H3 -0.66 0.58 4.45; H4 0.74 -0.54 4.39; N5 -0.74 -0.95 2.94; C6 -1.39 -1.96 3.78; H7 -0.63 -2.47 4.40; H8 -2.15 -1.53 4.46; H9 -1.88 -2.72 3.15; Si10 -1.77 -0.23 1.70; H11 -2.82 0.51 2.50; H12 -0.70 1.24 1.43; H13 -2.79 -1.73 1.43; Si(s) -3.38 0.91 -0.42; Ru(s) -2.50 -1.51 -0.21; Ru(s) -0.81 0.89 -0.21; H(l) -3.50 2.53 2.26; H(l) 1.66 -1.16 2.23"}, "doubts": ["Some of these results are doubtful; see the notes after them."], "notes_on_the_results": {"doubts": ["In rev-vdW-DF2 1 of 6 starts of SiH3N(CH3)2* didn't stay as they were. The lowest of those became SiH2N(CH3)2* + H*, 0.69 eV above the given state, which may be short-lived.", "On PET-MAD 9 of 56 starts of SiH3N(CH3)2* broke up, so it may split where it reaches the slab, as most of those starts put it in a ready hole in the layer. Its state is only the lowest that stayed whole.", "On PET-MAD 52 of 112 starts of SiH3N(CH3)2* on the clean face broke up, so it may split as it lands. Its state is only the lowest that stayed whole."]}, "run_times": ["a search for a fragment's layers with the learned potential PET-MAD (124 atoms): 1,858 s on 16 vCPUs (AMD EPYC).", "anneals by molecular dynamics, and relaxations with a learned potential, and not DFT (84 atoms): 142 s on one shared H100.", "relaxations with a learned potential, and not DFT, 2 runs (84 to 97 atoms): 1 to 2 s each on one shared H100.", "rev-vdW-DF2 relaxation of a slab in our DFT code, 11 runs (84 to 97 atoms): 81 to 883 s each on 16 vCPUs (AMD EPYC, Intel Xeon).", "rev-vdW-DF2 single point on a slab in our DFT code, with a search for lower electronic states, 6 runs (84 to 97 atoms): 30 to 588 s each on 16 vCPUs (AMD EPYC, Intel Xeon).", "a search for a fragment's poses with the learned potential PET-MAD (77 atoms): 728 s on 16 vCPUs (AMD EPYC).", "a search for a fragment's poses among spectators with the learned potential PET-MAD (97 atoms): 637 s on 16 vCPUs (AMD EPYC).", "r²SCAN+rVV10 single point on a slab in our DFT code, with a search for lower electronic states, 4 runs (84 to 97 atoms): 95 to 232 s each on 16 vCPUs (AMD EPYC, Intel Xeon).", "optB88-vdW single point on a slab in our DFT code, with a search for lower electronic states, 4 runs (84 to 97 atoms): 45 to 129 s each on 16 vCPUs (AMD EPYC, Intel Xeon).", "RPBE single point on a slab in our DFT code, with a search for lower electronic states, 4 runs (84 to 97 atoms): 24 to 59 s each on 16 vCPUs (AMD EPYC, Intel Xeon).", "rev-vdW-DF2 force constants of an adsorbate by finite differences in our DFT code, 3 runs (97 atoms): 281 to 642 s each on 16 vCPUs (AMD EPYC, Intel Xeon).", "rev-vdW-DF2 relaxation with a molecule's height held in our DFT code, with the learned potential PET-MAD choosing the steps, 2 runs (97 atoms): 226 to 419 s each on 16 vCPUs (Intel Xeon)."]}